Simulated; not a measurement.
{"formula": "BaAg5", "space_group": "F-43m", "property": "electric field gradients and quadrupole couplings", "method": {"name": "r²SCAN", "program": "dft", "known_error": "In our tests on 74 crystals, 83 quadrupole couplings of various elements lay typically 10% from the measured ones, and within 25% four times in five, though small ones can be far off."}, "notes": ["The gradients are for atoms at rest. Vzz is the tensor's principal value of largest size. A site's number counts its element's sites in the structure's order."], "caution": "The crystal's structure or ground state is in some doubt; see the notes after the results.", "structure": {"cell": {"a": 8.072}, "sites": [["Ba", "4a", 0, 0, 0], ["Ag", "4c", 0.25, 0.25, 0.25], ["Ag", "16e", 0.6238, 0.6238, 0.6238]], "relaxed_in": "r²SCAN", "starting_structure": "a calculated one from the Alexandria database"}, "values": {"sites": {"Ba": {"Vzz_1e21_V_per_m2": 0.0}, "Ag1": {"Vzz_1e21_V_per_m2": 0.0}, "Ag2": {"Vzz_1e21_V_per_m2": -10.7, "asymmetry": 0.0, "Vzz_axis": "along ⟨111⟩"}}}, "ground_state": {"method": "r²SCAN", "program": "dft", "energy_above_hull_meV_per_atom": 64, "magnetic_order": "none"}, "notes_on_the_results": {"notes": ["By Löwdin's projections, Ag2's d orbitals hold 9.85 electrons, and dxy + dx²−y² − (dxz + dyz)/2 − dz² is +0.01, with z along the axis of Vzz. These counts move charge from anions to cations, so they compare only between sites with like neighbours, and to about 0.03 electron. A positive imbalance makes Vzz more positive, but uneven p orbitals, which aren't counted, often outweigh it.", "The remaining notes are on the crystal's structure and ground state.", "The crystal lies 64 meV per atom above another structure of this formula, a measured one (COD 1509908) in space group P6/mmm."]}, "run_times": {"this_property": ["r²SCAN single point with electric field gradients, 2 runs (6 atoms): 22 s (11×11×11 k-mesh) and 42 s (15×15×15 k-mesh) on 4 vCPUs (Intel Xeon).", "r²SCAN single point (6 atoms, 9×9×9 k-mesh): 27 s on 4 vCPUs (Intel Xeon).", "Together these used 6.1 vCPU-minutes."]}}